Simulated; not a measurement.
{"formula": "Ba2CaBiO6", "space_group": "R-3", "property": "magnetocrystalline anisotropy and orbital moments", "method": {"name": "r²SCAN with spin–orbit coupling, by second variation with a local stand-in for r²SCAN's exchange–correlation kernel in the spins' response", "program": "dft", "known_error": "On 20 ferromagnetic metals in our tests, given their measured structures and orders, it had the measured easy direction for 15 and the anisotropy constant within a factor of two for 10, but another order can reverse its sign."}, "notes": ["These values belong to the calculated collinear order, which may well not be the real one, and another order would have others.", "The finest k-mesh has 1,728 points, with 97 empty bands and a smearing of 0.1 eV.", "The remaining notes are on the crystal's structure and ground state.", "r²SCAN can give a metal moments that are too large, or that the real one lacks, and can choose the wrong order."], "caution": "The crystal's structure or ground state is in some doubt; see the notes after the results.", "values": {"anisotropy_constant_MJ_per_m3": null}, "structure": {"cell": {"a": 6.154, "c": 14.79}, "sites": [["Ba", "6c", 0, 0, 0.2508], ["Ca", "3a", 0, 0, 0], ["Bi", "3b", 0, 0, 0.5], ["O", "18f", 0.017, 0.4559, 0.2472]], "relaxed_in": "r²SCAN", "starting_structure": "a calculated one from the Open Quantum Materials Database"}, "ground_state": {"method": "r²SCAN", "program": "dft", "energy_above_hull_meV_per_atom": 69, "magnetic_order": "ferromagnetic", "kind_of_order_is_decided_in_this_method": false}, "notes_on_the_results": {"notes": ["None of the figures below is given as a value, since it is an oxide or a halide that comes out as a metal, which is often false and then spoils the anisotropy.", "Spin–orbit coupling is added to the collinear state by second variation. In r²SCAN the spin moments within atomic spheres are O 0.16 μB. The net spin moment gives μ₀M = 0.07 T.", "The easy axis comes out as c. Spins at right angles to it, along a, cost 0.0065 meV per magnetic atom more, so K = 0.0384 MJ/m³, to within about 0.0193 from the k-points and their smearing.", "Orbital moments within atomic spheres, in second variation, with the spins along c and then along a, and positive where parallel to the atom's spin: O 0.001 and 0.003 μB.", "The remaining notes are on the crystal's structure and ground state.", "The magnetic order is undecided, since the lowest states are too close to rank with confidence.", "The crystal's carriers and moments are those of holes in its anions' p bands. A functional without exact exchange spreads such holes too far, and so can a hybrid on the same symmetric structure. A real crystal would probably trap them, on single anions or in bonds between two, and not be a magnetic metal."]}, "run_times": {"this_property": ["r²SCAN single point with force-theorem magnetic anisotropy, 2 runs (10 atoms, 6×6×6 k-mesh, spin-polarised): 15 s and 1.9 min (12×12×12 k-mesh for the non-self-consistent bands) on 16 vCPUs.", "pymatgen, Ewald sums of magnetic dipoles: 1 s on 4 vCPUs (AMD EPYC).", "Together these used 35 vCPU-minutes."]}}